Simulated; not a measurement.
{"material": "amorphous SiO₂/largely crystalline HfO₂ with an oxide layer of 50% Be and 50% Ra", "family": "dipole layers between amorphous silica and largely crystalline hafnia", "design": {"dopant": "Ra", "codopant": "Be", "share": 50}, "added_cations_1e14_per_cm2": {"Be": 3.63, "Ra": 3.63}, "method": "Learned potentials made this structure. NEP89 quenched the two films, and PET-MAD relaxed them, and then, with every mass set to 25 u, melted the middle of the stack at 5000 K, held it at 3200 K for 4.5 ps, cooled it to 1400 K in 9 ps and then to 100 K, and relaxed it. r²SCAN at 500 eV (PAW, Γ point, dipole correction) then relaxed it for up to 12 steps, towards 0.12 eV/Å. Atoms tagged 0 stayed where the potentials put them, and those tagged 2 moved as one body. The undoped stacks' and crystalline oxides' values were calculated beforehand in the DFT code, with the same PAW files. A threshold shift is the vacuum step of a blank, which is the same stack with a layer of HfO₂, less this stack's.", "check_against_measurements": "This method missed its check: for six elements, differences between mean shifts were 0.32 V off, where 0.25 was allowed and predicting no change gives 0.44. That supports a large change's direction, and not its size. The other quantities are unchecked. No measured shift was compared for Be. No measured shift was compared for Ra.", "limits": "There is no silicon channel, gate metal or fixed charge, and the layer was put at the interface by hand. The potentials have no explicit long-range electrostatics. PET-MAD's energies favour large dipoles more than r²SCAN's do, so it probably exaggerates differences between layers. The slab's free faces can set its gap. The melt's height is fixed by an assumed volume for each oxide, which the added thickness mostly repeats.", "note": "This is one small glass. Its step scatters from glass to glass by 0.6 to 1.2 V, depending on the layer, so only the mean of many is a prediction. A state's shares are as the DFT code divides it among the atoms, and another division would give other shares.", "zero_of_the_shifts": "The blank only adds HfO₂ to HfO₂, which should shift nothing, yet its vacuum step lies 0.26 ± 0.05 V from that of the stack with no layer, for an unknown cause. So the zero of these shifts is unsure by about that much, and those from the blank were mostly more negative than the measured ones.", "threshold_shift_of_all_cells_V": {"mean": -0.628, "standard_error": 0.077, "cells": 128, "mean_from_the_stack_with_no_layer": -0.363}, "r2SCAN": {"vacuum_step_hafnia_less_silica_eV": 0.551, "slab_gap_eV": 3.402, "highest_filled_state_shares": {"O": 0.92, "Si": 0.0, "Hf": 0.05, "Be": 0.0, "Ra": 0.02}, "lowest_empty_state_shares": {"O": 0.65, "Si": 0.14, "Hf": 0.04, "Be": 0.04, "Ra": 0.14}, "threshold_shift_V": -2.044, "largest_force_left_eV_per_angstrom": 0.072, "dopants": {"Be": {"effective_coordination_number": 2.85, "oxygen_bond_angstrom": 1.544, "share_of_its_oxygens_on_Si": 0.18, "share_of_its_oxygens_on_Hf": 0.73}, "Ra": {"effective_coordination_number": 4.74, "oxygen_bond_angstrom": 2.767, "share_of_its_oxygens_on_Si": 0.07, "share_of_its_oxygens_on_Hf": 0.87}}, "Si_O_Si_bridges": 47, "oxygens_on_one_Si": 2, "O_O_bonds": 0}, "HSE06_on_that_structure": {"vacuum_step_hafnia_less_silica_eV": 0.496, "slab_gap_eV": 4.309}, "structure_from_the_learned_potentials": {"cell_angstrom": [10.5, 10.5, 29.0], "elements": "O Si Si O O Si Si O O Si O O Si O O O O O Si O O O O O O O O O Si O O Si O O O Si Si O O O Si O O O Si O O Si O O Si Si Si O Si O O O O Si O O Si Si Si O Si Si O O O O Hf Hf O Hf Hf O O O Hf Hf O O O O O O O O O O Hf O O O Hf Hf Hf O O O O O O Hf O Hf O O O O O O O O O Hf Hf Hf O O O Hf O O O Hf O O Hf Hf Hf O O Hf O O Hf O O Hf O Hf O O O Be O O Be Be Ra O Be O Ra Ra O Ra", "tags": "1000101111101001001100001010101011101111000010000101110001101010001001101211121122121222121222211212211122211212112222212111111212112122221111221111111111111111", "positions_angstrom": [[10.298, 0.031, 10.125], [2.773, 7.508, 6.172], [5.548, 6.995, 6.976], [3.584, 1.217, 7.917], [2.515, 2.01, 10.047], [3.217, 6.475, 8.682], [10.366, 4.977, 10.665], [2.752, 2.807, 12.426], [4.037, 10.303, 10.175], [4.467, 9.996, 11.707], [8.248, 2.53, 9.309], [2.497, 7.604, 7.771], [2.246, 1.358, 13.02], [8.548, 8.969, 6.014], [0.393, 4.509, 6.75], [10.466, 8.912, 12.282], [6.854, 7.806, 7.488], [10.115, 5.268, 9.114], [3.831, 1.246, 9.468], [4.469, 8.397, 11.946], [9.142, 8.653, 8.584], [6.147, 5.694, 6.214], [2.276, 0.732, 5.784], [8.913, 0.657, 7.551], [1.307, 4.284, 10.841], [10.33, 0.14, 5.407], [0.772, 0.943, 12.413], [8.212, 4.478, 7.458], [10.193, 10.433, 11.749], [4.796, 1.503, 5.634], [9.173, 4.061, 11.263], [2.027, 4.667, 6.704], [3.142, 6.746, 10.257], [8.67, 0.151, 12.229], [5.164, 2.093, 9.868], [0.05, 9.358, 9.005], [5.313, 3.708, 9.64], [3.38, 0.204, 12.69], [5.97, 10.464, 12.107], [2.041, 7.527, 12.35], [6.69, 4.342, 6.915], [7.545, 0.778, 5.291], [4.416, 7.71, 6.02], [2.776, 3.269, 6.294], [7.313, 0.615, 11.473], [5.593, 3.934, 8.057], [2.401, 5.958, 5.736], [9.656, 5.201, 7.566], [9.346, 6.672, 6.955], [7.321, 2.213, 11.74], [8.824, 0.057, 6.019], [2.626, 3.381, 10.907], [0.7, 7.737, 11.438], [0.875, 8.257, 9.917], [1.202, 10.078, 6.112], [2.55, 5.073, 8.192], [4.798, 6.534, 8.336], [10.348, 6.37, 11.499], [3.934, 4.211, 10.362], [6.364, 1.635, 6.048], [6.607, 4.303, 10.409], [6.475, 1.238, 7.63], [7.862, 3.317, 10.688], [3.366, 1.736, 6.401], [7.773, 1.135, 8.613], [0.888, 9.844, 7.702], [3.509, 7.097, 11.776], [8.456, 7.984, 7.28], [6.737, 3.186, 5.803], [4.16, 5.942, 12.697], [7.398, 0.199, 9.897], [1.851, 8.677, 5.518], [4.589, 3.284, 19.587], [4.607, 2.111, 23.284], [6.151, 2.069, 19.072], [8.139, 3.05, 19.458], [1.066, 8.299, 19.553], [2.856, 0.963, 23.708], [2.904, 6.285, 16.208], [4.571, 9.611, 18.091], [2.854, 10.029, 22.18], [6.359, 10.027, 22.178], [2.793, 7.219, 19.56], [4.607, 3.364, 21.702], [7.857, 6.565, 18.371], [6.359, 8.654, 23.648], [9.857, 8.653, 23.66], [8.118, 8.616, 21.697], [1.403, 5.068, 14.327], [2.855, 6.215, 23.709], [6.374, 4.559, 19.861], [4.607, 0.64, 21.893], [9.854, 4.774, 22.184], [8.106, 5.892, 21.889], [6.358, 0.962, 23.707], [8.626, 4.094, 17.852], [9.735, 5.729, 18.537], [4.606, 7.362, 23.28], [8.044, 8.231, 19.66], [1.099, 8.616, 21.697], [8.109, 3.366, 21.7], [8.295, 1.539, 17.939], [9.835, 7.205, 19.957], [8.314, 9.484, 18.048], [1.106, 0.643, 21.891], [2.853, 4.775, 22.187], [4.605, 5.889, 21.894], [2.927, 5.724, 18.164], [5.269, 5.957, 14.901], [6.358, 3.404, 23.655], [0.996, 1.661, 17.965], [8.109, 0.643, 21.888], [1.072, 9.648, 17.98], [4.914, 6.612, 18.314], [1.106, 3.365, 21.704], [2.852, 8.655, 23.648], [6.356, 6.214, 23.707], [8.109, 2.11, 23.282], [6.356, 4.776, 22.184], [3.322, 5.135, 14.62], [4.608, 8.614, 21.697], [4.191, 4.125, 17.864], [9.921, 9.736, 20.088], [6.632, 0.258, 18.068], [3.884, 3.355, 15.132], [9.868, 1.965, 19.873], [9.869, 4.464, 20.082], [8.108, 7.362, 23.28], [6.426, 9.749, 19.965], [9.852, 3.402, 23.658], [9.897, 0.427, 18.507], [2.748, 0.401, 18.279], [1.103, 7.363, 23.281], [2.817, 4.514, 20.038], [9.853, 6.21, 23.709], [9.857, 10.024, 22.182], [9.856, 0.959, 23.709], [1.104, 5.89, 21.893], [4.624, 8.265, 19.625], [2.987, 1.967, 19.552], [7.095, 5.863, 12.997], [1.148, 3.1, 19.545], [2.856, 3.404, 23.66], [1.106, 2.109, 23.286], [2.086, 1.499, 14.59], [9.058, 5.443, 15.033], [3.596, 1.09, 16.663], [8.188, 5.653, 13.902], [2.798, 9.705, 20.038], [6.368, 0.133, 16.199], [3.291, 1.981, 15.509], [6.344, 6.107, 19.122], [4.948, 8.742, 15.596], [6.332, 7.256, 20.193], [5.688, 5.959, 13.434], [0.749, 6.952, 17.88], [6.316, 3.998, 16.265], [0.119, 3.249, 15.645], [1.073, 4.429, 18.007], [0.409, 7.281, 15.264]]}, "structure_after_r2SCAN": {"cell_angstrom": [10.5, 10.5, 29.0], "elements": "O Si Si O O Si Si O O Si O O Si O O O O O Si O O O O O O O O O Si O O Si O O O Si Si O O O Si O O O Si O O Si O O Si Si Si O Si O O O O Si O O Si Si Si O Si Si O O O O Hf Hf O Hf Hf O O O Hf Hf O O O O O O O O O O Hf O O O Hf Hf Hf O O O O O O Hf O Hf O O O O O O O O O Hf Hf Hf O O O Hf O O O Hf O O Hf Hf Hf O O Hf O O Hf O O Hf O Hf O O O Be O O Be Be Ra O Be O Ra Ra O Ra", "tags": "1000101111101001001100001010101011101111000010000101110001101010001001101211121122121222121222211212211122211212112222212111111212112122221111221111111111111111", "positions_angstrom": [[10.269, 0.044, 10.09], [2.773, 7.508, 6.172], [5.548, 6.995, 6.976], [3.584, 1.217, 7.917], [2.484, 2.105, 9.977], [3.217, 6.475, 8.682], [10.366, 5.002, 10.678], [2.783, 2.802, 12.391], [3.959, 10.348, 10.192], [4.401, 10.02, 11.727], [8.254, 2.527, 9.298], [2.497, 7.604, 7.771], [2.198, 1.399, 13.028], [8.548, 8.969, 6.014], [0.393, 4.509, 6.75], [10.452, 8.95, 12.26], [6.854, 7.806, 7.488], [10.115, 5.268, 9.114], [3.794, 1.286, 9.48], [4.419, 8.42, 11.932], [9.142, 8.653, 8.584], [6.147, 5.694, 6.214], [2.276, 0.732, 5.784], [8.913, 0.657, 7.551], [1.325, 4.354, 10.857], [10.33, 0.14, 5.407], [0.754, 0.992, 12.337], [8.212, 4.478, 7.458], [10.174, 10.463, 11.725], [4.796, 1.503, 5.634], [9.193, 4.046, 11.246], [2.027, 4.667, 6.704], [3.138, 6.76, 10.247], [8.644, 0.169, 12.203], [5.145, 2.111, 9.866], [0.05, 9.358, 9.005], [5.316, 3.722, 9.65], [3.318, 0.217, 12.716], [5.913, 10.508, 12.072], [2.012, 7.532, 12.338], [6.69, 4.342, 6.915], [7.545, 0.778, 5.291], [4.416, 7.71, 6.02], [2.776, 3.269, 6.294], [7.274, 0.626, 11.465], [5.593, 3.934, 8.057], [2.401, 5.958, 5.736], [9.656, 5.201, 7.566], [9.346, 6.672, 6.955], [7.306, 2.228, 11.719], [8.824, 0.057, 6.019], [2.628, 3.429, 10.91], [0.68, 7.761, 11.441], [0.877, 8.267, 9.907], [1.202, 10.078, 6.112], [2.55, 5.073, 8.192], [4.798, 6.534, 8.336], [10.3, 6.412, 11.465], [3.945, 4.247, 10.352], [6.364, 1.635, 6.048], [6.632, 4.314, 10.37], [6.475, 1.238, 7.63], [7.873, 3.324, 10.681], [3.366, 1.736, 6.401], [7.773, 1.135, 8.613], [0.888, 9.844, 7.702], [3.485, 7.093, 11.791], [8.456, 7.984, 7.28], [6.737, 3.186, 5.803], [4.126, 5.938, 12.692], [7.376, 0.204, 9.883], [1.851, 8.677, 5.518], [4.605, 3.364, 19.706], [4.616, 2.141, 23.416], [6.144, 2.157, 19.134], [8.154, 3.099, 19.572], [1.073, 8.352, 19.683], [2.865, 0.993, 23.84], [2.877, 6.326, 16.317], [4.594, 9.725, 18.274], [2.863, 10.058, 22.313], [6.368, 10.057, 22.311], [2.807, 7.273, 19.687], [4.616, 3.394, 21.834], [7.855, 6.603, 18.532], [6.368, 8.684, 23.781], [9.866, 8.683, 23.792], [8.127, 8.646, 21.83], [1.44, 5.143, 14.32], [2.864, 6.245, 23.842], [6.386, 4.627, 19.988], [4.616, 0.669, 22.026], [9.863, 4.803, 22.317], [8.115, 5.922, 22.022], [6.367, 0.992, 23.839], [8.678, 4.144, 17.976], [9.753, 5.792, 18.697], [4.615, 7.392, 23.413], [8.048, 8.277, 19.803], [1.108, 8.646, 21.83], [8.118, 3.396, 21.833], [8.308, 1.594, 18.071], [9.844, 7.247, 20.108], [8.318, 9.542, 18.206], [1.115, 0.673, 22.024], [2.862, 4.805, 22.32], [4.614, 5.919, 22.027], [2.91, 5.789, 18.284], [5.229, 6.049, 14.898], [6.367, 3.434, 23.788], [0.99, 1.726, 18.097], [8.118, 0.672, 22.021], [1.072, 9.699, 18.109], [4.94, 6.709, 18.429], [1.115, 3.394, 21.837], [2.862, 8.685, 23.781], [6.366, 6.244, 23.84], [8.118, 2.139, 23.415], [6.366, 4.806, 22.316], [3.326, 5.151, 14.753], [4.617, 8.644, 21.83], [4.188, 4.214, 17.993], [9.933, 9.773, 20.224], [6.638, 0.315, 18.185], [3.784, 3.352, 15.305], [9.874, 2.008, 20.016], [9.877, 4.502, 20.213], [8.117, 7.392, 23.412], [6.446, 9.797, 20.103], [9.861, 3.431, 23.791], [9.902, 0.482, 18.657], [2.744, 0.439, 18.378], [1.112, 7.392, 23.414], [2.823, 4.561, 20.17], [9.862, 6.24, 23.842], [9.866, 10.054, 22.315], [9.866, 0.988, 23.842], [1.113, 5.92, 22.026], [4.636, 8.325, 19.758], [3.03, 2.028, 19.606], [7.024, 5.852, 12.943], [1.169, 3.147, 19.667], [2.866, 3.434, 23.792], [1.115, 2.139, 23.419], [1.968, 1.577, 14.576], [8.93, 5.492, 15.054], [3.413, 0.895, 16.593], [8.072, 5.701, 13.916], [2.781, 9.754, 20.16], [6.386, 0.157, 16.322], [3.174, 1.958, 15.561], [6.351, 6.18, 19.271], [4.774, 8.833, 15.794], [6.336, 7.307, 20.353], [5.634, 5.994, 13.439], [0.77, 7.001, 18.022], [6.374, 4.213, 16.484], [0.047, 3.348, 15.825], [1.093, 4.486, 18.146], [0.42, 7.294, 15.35]]}, "run_times": ["melt and quench of 2 cells with the learned potential PET-MAD, 64 runs (160 atoms): 2,158 to 6,108 s each on 4 vCPUs (AMD EPYC, Intel Xeon).", "r²SCAN relaxation, 128 runs (160 atoms): 242 to 1,417 s each on 16 vCPUs (AMD EPYC, Intel Xeon).", "HSE06 single point, 4 runs (160 atoms): 644 to 973 s each on 16 vCPUs (AMD EPYC, Intel Xeon)."]}